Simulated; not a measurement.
{"kind": "the pinning of a ferroelectric domain wall by a point defect", "material": "HfO₂", "phase": "the polar orthorhombic phase (Pca2₁), with its long axis a, its polar and spacer layers of oxygen stacked along b, and its polar axis c. Its non-polar parent is taken as the cubic fluorite", "condition": "on its own relaxed lattice", "wall": "180° wall on (110), with the tetragonal pattern reversed and the polar layers in register", "domains": "B is A under the operation (a,b,−c) about a cation's site of the cubic fluorite. The tetragonal pattern is the oxygen columns' alternating shift along a.", "route": "As the wall moves, the threefold oxygens pass through the cations' plane, into the next tetrahedron along c.", "defect": "Al in place of Hf, with a charge of −1", "site": "at (0, 0, 0) of the non-polar parent's cell", "method": "Plane-wave PAW DFT at 0 K, with no applied field and no zero-point energy, in our DFT code, whose builds are named with the runs below. The main method is r²SCAN+rVV10, on whose forces the structures were relaxed. The periodic cell has 216 sites and two walls, and is 33 Å long. Its vectors are held at the clean cell's, midway through a step. The defect repeats every 8.8 Å along the wall, one to 73 Å², and every energy is for that area. A uniform background balances its charge, with no correction. Its images make a charged sheet, whose field can attract a wall that is more polarisable than a domain. One wall was put at 4 places, 3.6 Å apart. At each, the defect began on its own site, wherever the switching had carried that, and its diffusion wasn't searched. Deep in a domain the defect lies 10.0 Å or more from either wall. Each time DFT relaxed it, the learned potential PET-MAD then relaxed 11 shaken copies, and DFT tried the lowest other forms that it found, and those from the wall's other places, if any. PET-MAD also relaxed up to 8 starts each time with one nearby oxygen moved by about 1 Å. DFT tried up to three low forms from those, and any like forms from the other places, short of a hop, which lowered none of the structures. A wall's stated distance leaves out any slide or lean of under a fifth of a step. At its lowest place, the host's moves and any empty site count from a clean cell whose wall lies only about there, which can shift them by 0.1 Å or more. A climbing elastic band joins each place to the next. It began on the clean wall's path, and on another too where PET-MAD found a lower one from other orders of the moving rows. The values in r²SCAN, PBEsol, LDA and HSE06 are single points on the main method's structures, stretched to each one's own lattice, which tend to agree better than separate relaxations would. Our DFT code's energies are on a shifted 2×2×1 k-mesh, at a cutoff of 540 eV (510 in HSE06). Its search for lower electronic states was on for each of those points, which were closed shells, without spin.", "numerical_checks": "For 55 cases in AlN, GaN and ZnO, a cell of 1.5 or 2 times the area, with longer columns, changed 54 bindings by 0.012 eV on average (7% of their mean size, and 0.15 eV at most, though some under 0.04 eV rose by half or more), and one by 0.22 eV, or 46% (GaN's N vacancy with a charge of +3, which took another form in the wider cell). But the barrier through the defect, less the clean wall's, fell in 46 of the 47 that have one, on average by about 100% of its mean size, and in nine enough to change its sign. For three defects in PbTiO₃, at 2.25 times the area, those two changes were 27% and 87%. For six at HfO₂'s Pbca wall, at twice the area, they were 7% and 104%, and for a charged vacancy the second changed sign. At another of HfO₂'s (010) walls three bindings fell by 8 to 38%, most for a charged vacancy that had held the wall partway through a step. So barriers, and such bindings, hold only for the cell that is named. Other walls of fluorites, and the niobates, hadn't been compared so. In 16 cases VASP's bindings on the same structures differed by 4% on average. Three times as many shaken copies changed none of 15 defects in AlN, HfO₂ and PbTiO₃ by over 1 meV, but shakes can miss a lower form altogether. Only fluorites can have had such starts, and the method says if they did. ", "series": ["The 180° wall on (110), with the tetragonal pattern reversed and the polar layers in register, moving so that the threefold oxygens pass through the cations' plane, into the next tetrahedron along c, in HfO₂, on its own relaxed lattice, with a defect at (0, 0, 0) of the non-polar parent's cell, in a supercell of 216 sites, changing the defect", "The 180° wall on (110), with the tetragonal pattern reversed and the polar layers in register, moving so that the threefold oxygens pass through the cations' plane, into the next tetrahedron along c, with Al in place of a cation, with a charge of −1, at (0, 0, 0) of the non-polar parent's cell, in a supercell of 216 sites, changing the crystal"], "lab_check": "No measured wall energy, barrier or binding energy was found for HfO₂ or ZrO₂, so these values are unchecked. Of the first twelve 180° walls calculated in Hf₀.₅Zr₀.₅O₂, the main method's lowest is the one that is locally Pbca, which is the one that has been imaged (PMC8814215). That is a weak test, since earlier calculations agree. A preprint's line scans find more La at two of HfO₂'s walls than in the domains (arXiv:2603.15041), and our mark, set beforehand, was that La paired with a vacancy binds by over 0.05 eV at more than half of the walls. It does so at four of the six that were calculated, one of them by only 0.07 eV, and the other two give no binding, since the vacancy hops. That too is weak, as it tests only a sign, and our rule for telling a hop was settled after those runs.", "doubts": ["Some of these results are doubtful; see the notes after them."], "frame": "The wall lies in the xy plane, with the domain A above it and B below, and a step moves it upwards, so that B grows. From the non-polar parent, A's cations are shifted against its anions towards +x, and B's towards −x, and at a 90° wall both towards +z as well. A row is a line of atoms along x.", "meanings": "The binding energy is how far the lowest of the wall's places lies below the defect deep in the domain that it prefers. It's about zero or negative for a defect that repels the wall. The highest climb is the largest rise from any place to a later one as the wall passes, where steps beyond those calculated are taken to have the clean barrier.", "binding_energy_eV": {"r²SCAN+rVV10": 0.104, "r²SCAN": 0.107, "PBEsol": 0.082, "LDA": 0.087, "HSE06": 0.121}, "energy_deep_in_B_less_that_deep_in_A_eV": {"r²SCAN+rVV10": -0.001, "r²SCAN": 0.0, "PBEsol": 0.0, "LDA": -0.001, "HSE06": 0.0}, "clean_wall's_barrier_eV": {"r²SCAN+rVV10": 0.264, "r²SCAN": 0.283, "PBEsol": 0.276, "LDA": 0.271, "HSE06": 0.308}, "barrier_of_the_step_through_the_defect_upwards_and_downwards_eV": {"r²SCAN+rVV10": [0.448, 0.28], "r²SCAN": [0.503, 0.326], "PBEsol": [0.403, 0.26], "LDA": [0.37, 0.236], "HSE06": [0.548, 0.364]}, "highest_climb_to_pass_the_defect_upwards_and_downwards_eV": {"r²SCAN+rVV10": [0.448, 0.442], "r²SCAN": [0.503, 0.478], "PBEsol": [0.403, 0.447], "LDA": [0.382, 0.44], "HSE06": [0.548, 0.526]}, "agreement": "The methods agree on the sign of the defect's binding energy to the wall, and span 32% of the largest value. The methods agree on the sign of the barrier of the step through the defect, as the mean of its two directions, less the clean wall's, and span 78% of the largest value. The methods agree on the sign of the highest climb to pass the defect, in the harder direction, less the clean wall's barrier, and span 29% of the largest value.", "as_the_wall_passes": {"states": ["defect deep in A", "wall 6.3 Å below the defect", "top of band 1", "wall 2.7 Å below the defect", "top of band 2", "wall 0.9 Å above the defect", "top of band 3", "wall 4.5 Å above the defect", "defect deep in B"], "energies_eV": {"r²SCAN+rVV10": [0.0, 0.053, 0.337, -0.105, 0.343, 0.063, 0.311, 0.032, -0.001], "r²SCAN": [0.0, 0.059, 0.371, -0.107, 0.395, 0.069, 0.333, 0.039, 0.0], "PBEsol": [0.0, 0.049, 0.364, -0.083, 0.32, 0.06, 0.307, 0.025, 0.0], "LDA": [0.0, 0.045, 0.352, -0.088, 0.282, 0.046, 0.294, 0.017, -0.001], "HSE06": [0.0, 0.061, 0.405, -0.121, 0.427, 0.062, 0.352, 0.04, 0.0]}}, "in_r²SCAN+rVV10": {"clean_wall_energy_mJ_per_m2": 171, "single_domain": {"lattice_Å": {"a": 5.231, "b": 5.018, "c": 5.043}, "change_of_polarisation_as_the_wall_passes_by_Berry_phases_µC_per_cm2": 136.1}, "deep_in_A": {"Al in place of Hf": {"distances_to_the_nearest_counter_ions_Å": [1.89, 1.91, 1.96, 2.01, 2.08, 2.13, 2.76, 3.25], "Bader_charge": 2.6}, "furthest_move_of_a_host_atom": "O, by 0.27 Å"}, "deep_in_B": {"Al in place of Hf": {"distances_to_the_nearest_counter_ions_Å": [1.89, 1.91, 1.96, 2.01, 2.08, 2.13, 2.76, 3.25], "Bader_charge": 2.59}, "furthest_move_of_a_host_atom": "O, by 0.26 Å"}, "at_the_lowest_of_the_wall's_places": {"Al in place of Hf": {"distances_to_the_nearest_counter_ions_Å": [1.85, 1.85, 1.93, 1.96, 2.0, 2.62, 2.79, 3.36], "Bader_charge": 2.59}, "furthest_move_of_a_host_atom": "O, by 0.20 Å"}}, "from_the_last_filled_level_to_the_first_empty_one_on_the_k-mesh_deep_in_A_deep_in_B_and_at_the_lowest_place_eV": {"about": "The charged sheet bends the bands across this cell, which can narrow these by 1 eV or more, and in a squat cell its images can widen them. So they're neither the crystal's gap nor a lone defect's level.", "r²SCAN+rVV10": [4.65, 4.64, 4.63], "HSE06": [5.75, 5.74, 5.73], "with_the_walls_and_no_defect": {"r²SCAN+rVV10": 4.99, "HSE06": 6.12}}, "structure_in_r²SCAN+rVV10": {"about": "The atoms within 3.9 Å of the defect at the lowest of the wall's places, in Å from it.", "atoms": ["Al 0.000 0.000 0.000", "O 0.761 0.279 -1.662", "O -1.656 0.771 -0.297", "O 0.925 1.592 0.574", "O -0.748 -1.800 -0.197", "O -0.835 -0.233 1.799", "O 1.696 -0.429 1.946", "O 1.776 -2.132 -0.337", "Hf -2.172 1.441 1.651", "Hf -2.078 -2.049 1.467", "O -1.862 -0.542 -2.739", "Hf -2.278 1.385 -2.112", "Hf 2.826 1.371 1.604", "Hf 0.383 0.048 3.506", "Hf 0.399 3.506 -0.011", "Hf 0.171 -0.276 -3.555", "O 3.513 0.734 -0.267", "O -0.017 -2.166 -2.888", "O -0.901 3.033 -1.773", "O -1.449 3.194 1.003", "Hf 2.734 1.339 -2.011", "Hf -2.023 -2.402 -1.938", "Hf 0.395 -3.688 -0.057", "O 1.045 -3.142 1.871", "Hf 2.861 -2.043 1.468", "O -3.320 -1.950 -0.343", "O 1.617 3.098 -1.672", "O -3.382 -0.428 1.844"]}, "notes_on_the_results": {"doubts": ["The clean barrier in this cell is 20% above that of the same wall in its narrowest cell, for equal areas.", "Band 2 has more humps than its images resolve, so a lower form or path may have been missed."]}, "run_times": ["r²SCAN+rVV10 relaxation of the unit cell in our DFT code, with starts or steps proposed by the learned potential PET-MAD, and its Berry phases (12 atoms): 73 s on 8 vCPUs (AMD EPYC).", "r²SCAN+rVV10 relaxations and elastic bands of a clean wall in our DFT code, with starts or steps proposed by the learned potential PET-MAD (108 atoms): 3,180 s on 8 vCPUs (AMD EPYC).", "r²SCAN+rVV10 single points in our DFT code, with a search for lower electronic states, 3 runs (108 to 216 atoms): 333 to 4,758 s each on 16 vCPUs (AMD EPYC, Intel Xeon).", "r²SCAN+rVV10 relaxations and elastic bands of the clean wall in the defect's cell, in our DFT code, with starts or steps proposed by the learned potential PET-MAD (216 atoms): 3,524 s on 32 vCPUs (AMD EPYC).", "r²SCAN+rVV10 relaxations of the defect with the wall at one place, in our DFT code, with starts or steps proposed by the learned potential PET-MAD, 6 runs (216 atoms): 342 to 635 s each on 16 vCPUs (AMD EPYC, Intel Xeon).", "r²SCAN+rVV10 relaxations in our DFT code, where the defect's forms at the wall's places differed, from each other's (216 atoms): 4,996 s on 16 vCPUs (Intel Xeon).", "a search by the learned potential PET-MAD for forms of the defect with one anion moved far, and r²SCAN+rVV10 relaxations in our DFT code of any low ones, 6 runs: 86 to 236 s each on 16 vCPUs (AMD EPYC, Intel Xeon).", "r²SCAN+rVV10 elastic bands of one step of the wall, in our DFT code, with starts or steps proposed by the learned potential PET-MAD, 3 runs (216 atoms): 2,375 to 5,707 s each on 16 vCPUs (AMD EPYC).", "r²SCAN relaxation of the unit cell in our DFT code, with starts or steps proposed by the learned potential PET-MAD, and its Berry phases (12 atoms): 61 s on 8 vCPUs (AMD EPYC).", "r²SCAN single points in our DFT code, with a search for lower electronic states, 2 runs (216 atoms): 2,566 to 9,084 s each on 16 vCPUs (Intel Xeon).", "PBEsol relaxation of the unit cell in our DFT code, with starts or steps proposed by the learned potential PET-MAD, and its Berry phases (12 atoms): 63 s on 8 vCPUs (AMD EPYC).", "PBEsol single points in our DFT code, with a search for lower electronic states, 2 runs (216 atoms): 855 to 888 s each on 16 vCPUs (AMD EPYC, Intel Xeon).", "LDA relaxation of the unit cell in our DFT code, with starts or steps proposed by the learned potential PET-MAD, and its Berry phases (12 atoms): 55 s on 8 vCPUs (AMD EPYC).", "LDA single points in our DFT code, with a search for lower electronic states, 2 runs (216 atoms): 554 to 584 s each on 16 vCPUs (AMD EPYC, Intel Xeon).", "HSE06 relaxation of the unit cell in our DFT code, with starts or steps proposed by the learned potential PET-MAD (12 atoms): 63 s on 8 vCPUs (AMD EPYC).", "HSE06 single points in our DFT code, with a search for lower electronic states (216 atoms): 174 s on one H100.", "HSE06 single points in our DFT code, with a search for lower electronic states (216 atoms): 14,619 s on 32 vCPUs (Intel Xeon)."]}